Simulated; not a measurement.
{"formula": "SrMnFeC2", "space_group": "I-4m2", "property": "plasma frequency and Fermi velocity", "method": {"name": "r²SCAN", "program": "The DFT code and BoltzTraP2 26.3.1", "known_error": "In our tests on 28 metals, its plasma frequencies missed the measured ones by 13% in the median and were mostly too high, most of all in the magnets Fe and FeSn, at 1.7 and 2.6 times the measured."}, "notes": ["BoltzTraP2 interpolated the bands from 264 irreducible k-points. The sums over the Fermi surface are at 300 K, without spin–orbit coupling. The plasma frequency is Drude's, unscreened. All electrons are taken to have one mean free path λ, which isn't calculated. Correlations that make electrons heavier are left out.", "These are the figures of the magnetic order that is given, and can change much with that order.", "The remaining notes are on the crystal's structure and ground state.", "r²SCAN puts the magnetic metals Cr, Fe and Co too low in energy beside many of their compounds, so one that has been made can seem unstable, most of all where that element is among its competing phases.", "r²SCAN can give a metal moments that are too large, or that the real one lacks, and can choose the wrong order."], "values": {"plasma_frequency_eV": 1.99, "rms_fermi_velocity_1e5_m_per_s": 3.15, "resistivity_times_mean_free_path_1e-16_ohm_m2": 42.4, "lowest_plasma_frequency_eV": 1.3, "highest_plasma_frequency_eV": 2.26, "resistivity_times_mean_free_path_along_best_axis_1e-16_ohm_m2": 33.6, "resistivity_times_mean_free_path_along_worst_axis_1e-16_ohm_m2": 88.8, "spin_polarisation_of_current_percent": -61}, "structure": {"cell": {"a": 3.589, "c": 10.497}, "sites": [["Sr", "2a", 0, 0, 0], ["Mn", "2c", 0, 0.5, 0.25], ["Fe", "2d", 0, 0.5, 0.75], ["C", "4e", 0, 0, 0.3242]], "relaxed_in": "r²SCAN", "starting_structure": "a calculated one from the Alexandria database"}, "ground_state": {"method": "r²SCAN", "program": "dft", "energy_above_hull_meV_per_atom": 105, "magnetic_order": "ferrimagnetic"}, "notes_on_the_results": {"notes": ["The plasma frequency is 2.26 eV in the ab plane and 1.30 along c, with a root mean square of 1.99.", "The resistivity times λ is 33.6 × 10⁻¹⁶ Ω m² in the ab plane and 88.8 along c, with a harmonic mean of 42.4.", "The mean plasma frequency is 0.88 eV for the majority spin and 1.78 eV for the minority spin, which add in squares. In these sums the two spins have 0.09 and 0.11 states per eV and atom, with root-mean-square velocities of 2.10 and 3.78 × 10⁵ m/s. With one relaxation time, the current's spin polarisation is 61%, in favour of the minority spin."]}, "run_times": {"this_property": ["r²SCAN single point with band energies (5 atoms, 1,600 k-points, bands at 100 k-points, spin-polarised): 37 s on 4 vCPUs (AMD EPYC).", "r²SCAN single point with band energies, 2 runs (5 atoms, 1,600 k-points, spin-polarised): 14 s (bands at 264 k-points) and 18 s (bands at 320 k-points) on 16 vCPUs (AMD EPYC).", "BoltzTraP2, band interpolation and Boltzmann transport, 2 runs (5 atoms, 7 bands): 3 s (100 irreducible k-points) and 4 s (264 irreducible k-points) on 4 vCPUs (AMD EPYC).", "Together these used 11 vCPU-minutes."]}}